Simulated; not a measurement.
{"formula": "Sr6MgAu", "space_group": "Amm2", "property": "magnetic moments under pressure", "method": {"name": "r²SCAN, from cells of slightly less and more volume with the shape and atoms relaxed, at 0 K", "program": "dft", "known_error": "In our tests of r²SCAN on three strongly magnetic metals, the net moment's fall with pressure was within 12% of the measured one in two of them, but three times too small in YFe₂, and in 29 crystals whose d ln m/d ln V was 1 or more, another meta-GGA found no magnetic order in half, and typically differed by a factor of two in the rest."}, "notes": ["The values leave out spin–orbit coupling.", "The remaining notes are on the crystal's structure and ground state.", "r²SCAN can give a metal moments that are too large, or that the real one lacks, and can choose the wrong order."], "caution": "Some of these results are doubtful; see the notes after them.", "values": {"log_moment_slope_with_log_volume": null, "hydrostatic_bulk_modulus_GPa": null}, "structure": {"cell": {"a": 4.397, "b": 12.142, "c": 13.872}, "sites": [["Sr", "2a", 0, 0, 0], ["Sr", "2b", 0.5, 0, 0.2564], ["Sr", "4d", 0, 0.1653, 0.7213], ["Sr", "4e", 0.5, 0.2226, 0.4773], ["Mg", "2a", 0, 0, 0.4893], ["Au", "2b", 0.5, 0, 0.6088]], "relaxed_in": "r²SCAN", "starting_structure": "a calculated one from the Alexandria database"}, "ground_state": {"method": "r²SCAN", "program": "dft", "energy_above_hull_meV_per_atom": 67, "magnetic_order": "ferromagnetic", "kind_of_order_is_decided_in_this_method": false}, "notes_on_the_results": {"notes": ["The moments end in another state, even with no strain, so the numbers that follow may be far off, and don't count as results. With 2% less and more volume (steps of 0.02 in ln V), and the shape and atoms relaxed, in the same magnetic order, the pressure changes by +0.28 and −0.27 GPa, which is a bulk modulus of 13.8 GPa. Each 1% of volume changes a by 0.18%, b by 0.41% and c by 0.41%. The integral of the spin density's size, which is 0.31 μB per atom, changes by −0.86% when squeezed and by +0.67% when stretched, but some spins turn over, so no slope is given.", "Its elastic constants didn't settle whether the structure is mechanically stable, and these results are for it with its symmetry kept.", "The remaining notes are on the crystal's structure and ground state.", "The magnetic order is undecided, since no order with opposed spins was tried."]}, "run_times": {"this_property": ["r²SCAN relaxation in a fixed cell, 6 runs (8 atoms, 224 k-points, spin-polarised): from 78 s (1 step) to 4.7 min (4 steps) on 16 vCPUs, summing to 14 min."]}}